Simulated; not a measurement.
{"formula": "TiIr3", "space_group": "Pm-3m", "property": "Raman spectrum", "method": {"name": "harmonic modes at Γ, from force constants by perturbation theory in r²SCAN", "program": "The DFT code, with our own scripts for the modes and their symmetries", "known_error": "In our tests on 8 metals, half of 23 measured Raman lines were met within 2.1%, but three were 13 to 15% off."}, "notes": ["The k-points can move a metal's low modes far: in our tests a denser mesh raised one by half in one metal, and made a large imaginary one real in another.", "The values leave out spin–orbit coupling."], "caution": "The crystal's structure or ground state is in some doubt; see the notes after the results.", "values": {"lines_allowed_by_symmetry": 0, "strongest_line_cm-1": null, "strongest_line_percent_of_area": null, "strongest_line_efficiency_1e-9_per_cm_per_sr": 0, "total_efficiency_1e-9_per_cm_per_sr": 0, "lines": [], "optical_modes_by_where_symmetry_allows_them": {"infrared": "2T1u", "neither Raman nor infrared": "T2u"}}, "structure": {"cell": {"a": 3.851}, "sites": [["Ti", "1a", 0, 0, 0], ["Ir", "3c", 0, 0.5, 0.5]], "relaxed_in": "r²SCAN", "starting_structure": "a measured one from the Crystallography Open Database"}, "ground_state": {"method": "r²SCAN", "program": "dft", "energy_above_hull_meV_per_atom": 0, "magnetic_order": "none"}, "notes_on_the_results": {"notes": ["There is no first-order Raman line. Weaker scattering by pairs of phonons isn't calculated.", "A separate calculation of its harmonic spectrum, by frozen waves, found no imaginary mode at its own wavevectors.", "The remaining notes are on the crystal's structure and ground state.", "Learned potentials relaxed some other structures of this formula and put them higher, and DFT didn't calculate them, so one may still be lower."]}, "run_times": {"this_property": ["r²SCAN DFPT Γ-point phonons with their ground state (4 atoms, 3,456 k-points): 3.6 min on 16 vCPUs (AMD EPYC)."]}}